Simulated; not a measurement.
{"formula": "ScNiRh4Ga2", "space_group": "P4/mmm", "property": "relaxed structure and formation energy", "method": {"name": "r²SCAN", "program": "dft", "known_error": "On magnetic metals in our tests, it missed measured formation enthalpies by 0.08 eV per atom and volumes by 2% on average. Its competing phases and elements may have used any of our builds. Put on one zero, their energies agreed within 0.13 meV per atom in nine of ten, but about one magnetic run in fifty ended in another state."}, "notes": ["A learned potential took the relaxation's first steps, and DFT finished it. No distortion of lower symmetry was looked for, except any that an order of spins or orbitals brings, so the crystal may be unstable against one.", "The hull is built from a list of measured and predicted phases of these elements, in the same method. Most of those were relaxed by a learned potential and then loosely by DFT, which in a few left the potential's cell as it was.", "In our tests the cohesive energies of 22 transition metals missed by 0.4 eV per atom on average, and a compound carries its elements' errors in proportion.", "A label such as Ga1 counts that element's sites, in the structure's order.", "The formation energy is relative to hcp Sc (ferromagnetic in r²SCAN, unlike the real metal; the moments lower that metal by about 40 meV per Sc atom), ferromagnetic fcc Ni, fcc Rh and α-Ga.", "Our list of phases has no other structure of this formula, so none was compared.", "r²SCAN can give a metal moments that are too large, or that the real one lacks, and can choose the wrong order."], "caution": "Some of these results are doubtful; see the notes after them.", "values": {"formation_energy_eV_per_atom": -0.731, "energy_above_hull_meV_per_atom": 0, "cohesive_energy_eV_per_atom": 5.25, "band_gap_eV": 0.0, "states_at_fermi_level_per_eV_per_atom": 0.26, "unenhanced_sommerfeld_coefficient_mJ_per_K2_per_mol_of_atoms": 0.61, "density_g_per_cm3": 9.81, "volume_Å3_per_atom": 13.85, "magnetic_order": "antiferromagnetic", "kind_of_order_is_decided_in_this_method": true, "net_moment_μB_per_formula_unit": 0.0, "dimensions_of_bonding": 3, "is_polar": false, "nearest_neighbours_Å": {"Ni–Rh": 2.57, "Rh–Ga": 2.57, "Sc–Rh": 2.67}, "neighbours": {"Sc": "8 Rh at 2.67 Å and 6 Ga (4 at 3.02 and 2 at 3.04 Å)", "Ni": "8 Rh at 2.57 Å and 6 Ga (4 at 3.02 and 2 at 3.04 Å)", "Rh": "2 Ni at 2.57 Å, 4 Ga (2 at 2.57 and 2 at 2.67 Å), 2 Sc at 2.67 Å and 5 Rh (1 at 2.87 and 4 at 3.02 Å)", "Ga1": "8 Rh at 2.57 Å, 4 Ni at 3.02 Å and 2 Sc at 3.04 Å", "Ga2": "8 Rh at 2.67 Å, 4 Sc at 3.02 Å and 2 Ni at 3.04 Å"}, "lowest_mixture_of_other_formulas": [{"formula": "ScRh2Ga", "space_group": "Fm-3m", "share_of_atoms": 0.462, "formation_energy_eV_per_atom": -1.038, "structure_is_from": "the Materials Project"}, {"formula": "NiRh3Ga2", "space_group": "P-3m1", "share_of_atoms": 0.404, "formation_energy_eV_per_atom": -0.539, "structure_is_by_analogy": true}, {"formula": "ScRh7", "space_group": "Fm-3m", "share_of_atoms": 0.077, "formation_energy_eV_per_atom": -0.364, "structure_is_from": "Alexandria"}, {"formula": "Ni", "share_of_atoms": 0.058}], "energy_above_that_mixture_meV_per_atom": -6}, "structure": {"cell": {"a": 4.268, "c": 6.082}, "sites": [["Sc", "1a", 0, 0, 0], ["Ni", "1d", 0.5, 0.5, 0.5], ["Rh", "4i", 0, 0.5, 0.2639], ["Ga", "1b", 0, 0, 0.5], ["Ga", "1c", 0.5, 0.5, 0]], "relaxed_in": "r²SCAN", "before_relaxation": {"source": "a calculated one from the Open Quantum Materials Database", "space_group": "P4/mmm", "cell": {"a": 4.325, "c": 6.096}, "sites": [["Sc", "1a", 0, 0, 0], ["Ni", "1d", 0.5, 0.5, 0.5], ["Rh", "4i", 0, 0.5, 0.2644], ["Ga", "1b", 0, 0, 0.5], ["Ga", "1c", 0.5, 0.5, 0]]}}, "notes_on_the_results": {"notes": ["The states at the Fermi level are averaged over about 0.1 eV. Its bands overlap so little that this average may be what gives it most of them, so they and the Sommerfeld coefficient are only rough.", "The relaxed crystal is itself among the listed phases, one from OQMD.", "It has no gap, as the valence and conduction bands overlap, by at least 0.20 eV."]}, "run_times": {"relaxation_and_ground_state": ["The learned potential PET-OMat, first guess at the structure, which DFT may not use (8 atoms): 9 s on 4 vCPUs (Intel Xeon).", "r²SCAN single point, 10 runs: from 10 s (8 atoms, 392 k-points, light settings) to 33 s (16 atoms, 200 k-points, spin-polarised, light settings) on 4 vCPUs (AMD EPYC), summing to 3.5 min.", "r²SCAN single point, 3 runs (16 atoms, spin-polarised): from 18 s (250 k-points, light settings) to 20 s (384 k-points) on 16 vCPUs (AMD EPYC), summing to 57 s.", "r²SCAN relaxation, 2 runs (spin-polarised): 12 s (8 atoms, 360 k-points, 5 steps) and 33 s (16 atoms, 384 k-points, 4 steps) on 16 vCPUs (AMD EPYC).", "r²SCAN single point with band energies, 3 runs (16 atoms, 384 k-points, spin-polarised): from 25 s (bands at 24 k-points) to 46 s (bands at 333 k-points) on 16 vCPUs (AMD EPYC), summing to 1.8 min.", "Together these used 70 vCPU-minutes."]}}